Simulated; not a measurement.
{"formula": "Nb5Mo", "space_group": "Cmmm", "property": "core-level shift in X-ray photoemission", "of": {"line": "Nb 3d", "reference": "niobium, in space group 229"}, "method": {"name": "r²SCAN without spin–orbit coupling, with a core electron lifted to the Fermi level on one atom in a supercell of 54 atoms, and the valence electrons relaxed (ΔSCF). Our own script subtracts the reference crystal's result", "program": "VASP 6.6.1", "known_error": "In our tests on 43 lines of metals it missed the measured shifts by 0.3 eV on average, and Pd's and Pt's in intermetallics were about 0.6 too high."}, "notes": ["The sites of Nb are numbered as the structure lists them, and a value without a site is the mean over its atoms.", "A positive shift is a higher binding energy than the reference's. The initial-state part is from the level's depth in the ground state, and the screening part is positive where the hole is screened less well than in the reference. Satellites, vibrations and surfaces are left out.", "The level's depth is from the crystal's own cell, and the screening part from two runs of the supercell with the same settings, with the hole and without. There the hole's atom is a species of its own, and the others may have softer PAW files.", "The reference was calculated at its measured structure."], "caution": "The crystal's structure or ground state is in some doubt; see the notes after the results.", "values": {"binding_energy_from_the_fermi_level_eV": 202.34, "binding_energy_shift_eV": 0.04, "initial_state_part_eV": 0.01, "screening_part_eV": 0.03, "binding_energy_from_the_fermi_level_by_site_eV": {"Nb1": 202.48, "Nb2": 202.33, "Nb3": 202.28}, "binding_energy_shift_by_site_eV": {"Nb1": 0.18, "Nb2": 0.03, "Nb3": -0.02}, "initial_state_part_by_site_eV": {"Nb1": 0.15, "Nb2": -0.03, "Nb3": -0.02}, "screening_part_by_site_eV": {"Nb1": 0.02, "Nb2": 0.06, "Nb3": 0.01}, "counted_from": "the Fermi level", "reference_counted_from": "the Fermi level"}, "structure": {"cell": {"a": 4.602, "b": 14.012, "c": 3.266}, "sites": [["Nb", "2a", 0, 0, 0], ["Nb", "4i", 0, 0.3384, 0], ["Nb", "4j", 0, 0.1678, 0.5], ["Mo", "2c", 0.5, 0, 0.5]], "relaxed_in": "r²SCAN", "starting_structure": "a calculated one from the Alexandria database"}, "ground_state": {"method": "r²SCAN", "program": "our DFT code", "energy_above_hull_meV_per_atom": 13, "magnetic_order": "none"}, "notes_on_the_results": {"notes": ["The remaining notes are on the crystal's structure and ground state.", "Another structure of this formula, one from Alexandria in space group P4/mmm, lies 6 meV per atom below the crystal."]}, "run_times": {"this_property": ["VASP, r²SCAN ground state with its core levels, 2 runs: 19 s (1 atom, 23×23×23 k-mesh) and 1.8 min (6 atoms, 864 k-points) on 16 vCPUs.", "VASP, r²SCAN ΔSCF core-level binding energy from a ground state and a core-hole run, 4 runs: from 7.2 min (27 atoms, 4×4×4 k-mesh) to 32 min (54 atoms, 32 k-points) on 16 vCPUs, summing to 1.7 h.", "Together these used 27 vCPU-hours.", "Its runs, timed or not, include those on its reference."]}}